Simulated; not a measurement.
{"material": "amorphous Hf₉₃Si₇ oxide", "nominal_atomic_percent": {"Hf": 31.0, "O": 66.67, "Si": 2.33}, "how_its_cells_were_made": "The learned potential PET-MAD-S 1.6 cooled 6 melts of about 100 atoms (starting temperature 4300 to 4500 K) at 96 to 98 K/ps, with its pressure corrected to DFT's, to 45% of their starting temperature, and then to 300 K in a few ps. VASP, in r²SCAN+rVV10 without spin, then relaxed each glass's atoms and volume at 0 K. Springs kept the hot anions from pairing. So fast a quench leaves more disorder than a real glass has, and the composition may really crystallise or unmix.", "cells": 6, "density": {"method": "The volume that VASP's r²SCAN+rVV10 gave after the learned potential's quench.", "known_error": "It was 4% from the measured density (root mean square) in 45 oxide glasses and dense films.", "g_per_cm3": 8.91}, "thermal_conductivity": {"method": "Calculated by the harmonic theory of Allen and Feldman, in r²SCAN+rVV10 without spin, by our plane-wave PAW DFT code. That relaxed each cell's atoms again at its volume, to 0.003 eV/Å, and found its force constants by perturbation theory, at 500 eV and Γ. They were interpolated to 4×4×4 wavevectors, with the long-ranged forces of the Born charges. A mode's diffusivity sums its couplings to the others by the heat flux, and we gave that sum's delta function a Gaussian's standard deviation of 1.1 to 1.2 meV, which is four spacings of the lower half of the modes. The modes have Bose–Einstein statistics, and the structure is frozen at every temperature. Anharmonicity, the long free paths of sound waves, any electrons' heat and a film's interfaces are left out.", "known_error": "It usually reads low, and it failed its check on films. For about 55 bulk oxide glasses at room temperature, it gave a median 0.8 of the measured value, and 0.65 to 1.1 for eight in ten. About a quarter of those were measured as diffusivities, which we multiplied by our own heat capacities. For 19 oxide and nitride films the median was 0.8 too, but that range was 0.5 to 1.6, and it predicted the changes between one laboratory's films no better than assuming none. In–Zn and In–Ga–Zn oxides read 0.45 to 0.75, and no oxide of Hf or Zr could be checked. Other temperatures are nearly unchecked, and the cold values can be much lower still, as Si₃N₄'s was at 100 K.", "numerical_tests": "In tests on three to fourteen oxide cells each, other k-points, a higher cutoff or HSE06 moved the value at 300 K by under 2%. Twice the atoms moved Al₂O₃'s by 2%, and SiO₂'s by −1 ± 8%. VASP's force constants, with our own sum, agreed within 3% in two cells.", "cautions": ["Some of these results are doubtful; see the notes after them."], "at_300_k_w_per_m_k": 0.812, "its_standard_error_over_the_cells": 0.02, "by_cell_at_300_k_w_per_m_k": {"1": 0.74, "2": 0.815, "3": 0.804, "4": 0.832, "5": 0.817, "6": 0.865}, "thermal_diffusivity_at_300_k_mm2_per_s": 0.326, "by_temperature_w_per_m_k": {"100 K": 0.404, "150 K": 0.554, "200 K": 0.668, "250 K": 0.752, "300 K": 0.812, "400 K": 0.888, "500 K": 0.931, "600 K": 0.957}, "notes_on_the_results": {"cautions": ["In cell 2, some interpolated modes away from Γ are imaginary, and are left out."]}}, "minimum_thermal_conductivity": {"method": "Cahill and Pohl's formula, for comparison, with the speeds of sound from Voigt's averages of VASP's r²SCAN+rVV10 elastic constants. For those a learned potential proposed how the ions follow a strain.", "known_error": "For about 75 oxides and nitrides, the value at 300 K was a median 1.0 times the measured one, and 0.7 to 1.6 for eight in ten. Such cells' Young's moduli average about a fifth under the measured ones, so the speeds are probably a tenth low.", "longitudinal_and_transverse_speeds_km_per_s": [4.49, 2.34], "at_300_k_w_per_m_k": 0.87, "at_high_temperature_w_per_m_k": 0.95}, "thermodynamics": {"method": "Our harmonic sums over the same r²SCAN+rVV10 modes of our DFT code, at constant volume.", "known_error": "They weren't checked against measurements. They leave out anharmonicity, expansion, the glass transition and the configurational entropy.", "heat_capacity_j_per_g_k": {"100 K": 0.119, "150 K": 0.175, "200 K": 0.22, "250 K": 0.254, "300 K": 0.279, "400 K": 0.312, "500 K": 0.331, "600 K": 0.343}, "vibrational_entropy_at_300_k_j_per_k_and_mole_of_atoms": 20.1, "zero_point_energy_mev_per_atom": 69.9}, "vibrations": {"method": "Our sums over the same harmonic r²SCAN+rVV10 modes and Allen–Feldman diffusivities of our DFT code, with the cells pooled. A participation ratio is 1 where all atoms share a mode's energy equally.", "known_error": "They weren't checked against measurements. In four cells of various glasses, VASP's wavenumbers agreed within about 5 cm⁻¹ (root mean square). So small a cell describes the lowest band poorly, and overstates a localised mode's participation ratio.", "columns": ["per cent of the modes", "their mean diffusivity in mm²/s", "per cent of the conductivity at 300 K", "their mean participation ratio at Γ", "per cent of the infrared intensity at Γ, by the Born charges of every cell"], "by_wavenumber_per_cm": {"0 to 100": [10.3, 0.519, 21.8, 0.24, 0.8], "100 to 200": [18.9, 0.354, 26.5, 0.29, 4.1], "200 to 300": [14.6, 0.253, 13.5, 0.35, 17.1], "300 to 400": [12.9, 0.303, 12.7, 0.33, 24.8], "400 to 500": [13.4, 0.291, 11.1, 0.33, 20.0], "500 to 600": [12.0, 0.271, 7.7, 0.29, 15.6], "600 to 700": [7.3, 0.303, 4.3, 0.27, 6.4], "700 to 800": [5.8, 0.221, 2.0, 0.19, 3.9], "800 to 900": [2.6, 0.08, 0.3, 0.07, 2.4], "900 to 1000": [1.6, 0.068, 0.1, 0.04, 3.4], "1000 to 1100": [0.5, 0.057, 0.0, 0.03, 1.3], "1100 to 1200": [0.1, 0.022, 0.0, 0.02, 0.1]}}, "dielectric_response": {"method": "Perturbation theory in r²SCAN+rVV10 by our DFT code, on a shifted 2×2×2 mesh, with the ions' part from the harmonic modes at Γ. One soft mode can dominate that part in a cell, so these are medians over every cell.", "known_error": "These weren't themselves checked against measurements. In 356 oxide cells both constants were a median 2% above those of a method in VASP, whose static constant erred by about 25% against measured oxides. That one was 1.6 to 1.8 times too high for five of nine films with much La or Zr, and only 0.4 to 0.6 of the four highest measured constants, those of Nb₂O₅, SrTa₂O₆, LaLuO₃ and a bismuth borate.", "electronic_dielectric_constant": 4.22, "static_dielectric_constant": 18.6, "mean_born_charges_e": {"Hf": 4.96, "O": -2.43, "Si": 3.66}}, "run_times": ["r²SCAN+rVV10 relaxation, perturbation theory with a field and Allen–Feldman sums in our DFT code, 6 runs (99 to 102 atoms): 763 to 946 s each on 16 vCPUs (AMD EPYC)."]}